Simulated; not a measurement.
{"formula": "Au6Zn8Sn", "space_group": "R-3", "property": "orbital make-up of the electronic states", "method": {"name": "r²SCAN, with Löwdin's projections of the states", "program": "our DFT code", "known_error": "In our tests on 61 crystals, our DFT code and VASP agreed within 0.05 eV on a centre and 1 point on a share nine times in ten, but another choice of orbitals often changes a share by 10 to 60% of itself, and typically moves a centre by 0.1 eV, or by 0.3 for an early metal's d and 0.7 for a metal's p."}, "notes": ["Our DFT code projects the states on free atoms' orbitals, made orthogonal by Löwdin's method, and our own script averages over energy, so counts and shares are approximate.", "A shell's centre is the mean energy of the middle 80% of its filled states, over all its element's atoms, and its marks are the means around their 10% and 90% points. Its count includes its share of the bonds, so a formally empty shell has one too.", "In our tests against measurement (in arXiv:1505.05245 and arXiv:2007.11150), r²SCAN put the d states of Zn and Cd 1.6 to 3.2 eV too high.", "Energies are from the Fermi level, and states are counted down to −12 eV, or −17 for Zn 3d, Sn 5s and Sn 5p. A shell may have gaps between its marks, so its centre is a mean and needn't be a level. Weight in a distant band can pull a mark far out, and the centre too.", "Densities of states are of both spins, and are converged to about 5%, except beside narrow peaks and in dips. Those at the Fermi level are averaged over about 0.1 eV, so beside a steep edge they take in its tail.", "These states are calculated without spin–orbit coupling, which would split Au 5d and Sn 5p."], "caution": "Some of these results are doubtful; see the notes after them.", "structure": {"cell": {"a": 7.568, "c": 16.211}, "sites": [["Au", "18f", 0.0003, 0.3476, 0.9418], ["Zn", "6c", 0, 0, 0.3338], ["Zn", "18f", 0.0019, 0.6704, 0.8815], ["Sn", "3a", 0, 0, 0]], "relaxed_in": "r²SCAN", "starting_structure": "a calculated one from the Alexandria database"}, "values": {"filled_shells": {"Au 5d": {"electrons_per_atom": 9.8, "centre_eV": -5.19, "lower_mark_eV": -7.2, "upper_mark_eV": -3.9}, "Zn 3d": {"electrons_per_atom": 10.0, "centre_eV": -7.52, "lower_mark_eV": -8.0, "upper_mark_eV": -6.5}, "Sn 5s": {"electrons_per_atom": 1.7, "centre_eV": -7.73, "lower_mark_eV": -10.4, "upper_mark_eV": -2.0}, "Sn 5p": {"electrons_per_atom": 3.4, "centre_eV": -3.84, "lower_mark_eV": -7.9, "upper_mark_eV": -0.6}}, "states_at_the_fermi_level_per_eV_per_atom": 0.24, "mean_states_per_eV_per_atom_in_ranges_from_the_fermi_level": {"−1.5 to 0 eV": 0.3, "−0.3 to 0 eV": 0.26, "0 to 0.3 eV": 0.23, "0 to 1.5 eV": 0.23}, "shares_at_the_fermi_level_percent": {"Sn 5p": 13, "Au 5d": 8, "Sn 5s": 1, "Zn 3d": 1, "the rest": 77}, "states_at_the_fermi_level_per_eV_per_atom_of_its_element": {"Au 5d": 0.049, "Zn 3d": 0.005, "Sn 5s": 0.047, "Sn 5p": 0.47}}, "ground_state": {"method": "r²SCAN", "program": "our DFT code", "energy_above_hull_meV_per_atom": 28, "magnetic_order": "none"}, "notes_on_the_results": {"notes": ["Within 1.5 eV of the Fermi level the density of states, per eV and atom and averaged over about 0.1 eV, is highest (0.32) at −0.95 eV. Within 1.5 eV of the Fermi level it is lowest (0.19) at +0.90 eV.", "The rest of the states lies in shells that aren't named, such as most elements' outer s, or in no orbital, as between the atoms. At the Fermi level it is so large that the named shells are a poor description. Most metals' empty p shells aren't projected on, so their neighbours' counts and shares take in part of that weight."]}, "run_times": {"this_property": ["Our DFT code, r²SCAN single point with density of states (15 atoms, 6×6×6 k-mesh, 11×11×11 k-mesh for the density of states): 34 s on 16 vCPUs (AMD EPYC)."]}}